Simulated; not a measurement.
{"formula": "ZrNiBC", "space_group": "P4/nmm", "property": "electron–phonon coupling and superconductivity", "method": {"name": "Harmonic phonons and their coupling to the electrons by linear response in r²SCAN, without spin–orbit coupling, and then the isotropic Eliashberg equations, with an assumed μ* of 0.13, the conventional value (arXiv:cond-mat/9604124), which we take at the phonons' root mean square energy", "program": "dft", "known_error": "In our tests on 39 superconductors it gave 0.3 to 5.5 times the measured transition temperature, and typically 1.3 times, on 20 its λ was typically 1.5 times the value inferred from experiment, and a few metals that hardly superconduct, or don't, got transitions of up to 12 K."}, "notes": ["The mesh of phonons stands for a supercell 12 Å wide. The electrons' smearing of 0.4 eV, with which the phonons were calculated, can hide a weak charge-density wave. For the sums over the Fermi surface, the phonons and their coupling were interpolated onto a much denser mesh.", "In our test, V and two compounds of Ni got three to five times their measured transitions, and other crystals that are rich in V, Cr or Ni may too.", "Our own script gets the gap at 0 K, which is Δ and not 2Δ, from the isotropic transition by Mitrović's fit, the coherence length from that gap, and the penetration depth from λ and the plasma energy, as means over directions for a crystal without defects."], "structure": {"origin_choice": 2, "cell": {"a": 3.381, "c": 7.459}, "sites": [["Zr", "2c", 0.25, 0.25, 0.3416], ["Ni", "2a", 0.75, 0.25, 0], ["B", "2c", 0.25, 0.25, 0.8416], ["C", "2c", 0.25, 0.25, 0.6373]], "relaxed_in": "r²SCAN", "starting_structure": "a calculated one, made by putting other elements into a structure from the Materials Project or the Crystallography Open Database and relaxing it with the learned potential PET-OMat"}, "values": {"electron_phonon_coupling_lambda": 0.58, "lambda_by_the_element_that_moves": {"Zr": 0.17, "Ni": 0.18, "B": 0.12, "C": 0.11}, "three_lowest_branches_share_of_lambda_percent": 21, "most_strongly_coupled_share_of_the_zone_that_gives_half_of_lambda_percent": 46, "superconducting_temperature_K": 4.6, "superconducting_temperature_at_other_mu_star_K": {"0.10": 7.0, "0.16": 2.8}, "superconducting_temperature_anisotropic_K": 6.3, "superconducting_temperature_by_mcmillans_formula_K": 5.3, "superconducting_temperature_by_allen_and_dynes_formula_K": 5.4, "superconducting_gap_meV": 0.7, "gap_spread_percent": 80, "london_penetration_depth_nm": 53, "coherence_length_nm": 83, "sommerfeld_coefficient_with_phonon_enhancement_mJ_per_K2_per_mol_of_formula_units": 7.1, "states_of_both_spins_at_fermi_level_per_eV_per_atom": 0.48, "plasma_energy_eV": 4.7, "root_mean_square_fermi_speed_1e6_m_per_s": 0.44, "coupling_weighted_logarithmic_mean_phonon_energy_meV": 33, "coupling_weighted_root_mean_square_phonon_energy_meV": 45, "lambda_times_mean_square_phonon_energy_meV2": 1200, "phonon_energy_below_which_half_of_lambda_lies_meV": 26, "highest_phonon_energy_meV": 130}, "ground_state": {"method": "r²SCAN", "program": "dft", "energy_above_hull_meV_per_atom": 0, "magnetic_order": "none"}, "notes_on_the_results": {"notes": ["The anisotropic transition temperature is from equations that let the gap vary over the Fermi surface, and follow the density of states away from the Fermi level. At a quarter of that temperature, the middle 90% of the states at the Fermi level have gaps of 0.49 to 1.18 meV, a spread of 80% of their mean.", "With an eighth of the points on the mesh for the Fermi surface, λ comes out within 1%, and the transition 0.1 K lower. The full mesh's density of states is within 3% of the converged one. The phonons' own mesh wasn't refined. At q = (0, 0, 0.5), q = (0.5, 0, 0.5) and q = (0.5, 0.5, 0.5) in the reciprocal axes of the cell that is given, where a distortion would double the primitive cell, the phonons are merely interpolated, so an instability there could be missed."]}, "run_times": {"this_property": ["r²SCAN single point, 2 runs (8 atoms): 6 s (100 k-points) and 16 s (1,024 k-points) on 4 vCPUs (Intel Xeon).", "r²SCAN relaxation (8 atoms, 432 k-points, 4 steps): 20 s on 4 vCPUs (Intel Xeon).", "r²SCAN DFPT electron–phonon coupling with its ground state, Boltzmann resistivity and Eliashberg equations (8 atoms, 432 k-points, 16-point q-mesh, 8,192-point fine k- and q-mesh): 38 min on 60 vCPUs (Intel Xeon).", "Together these used 38 vCPU-hours."]}}